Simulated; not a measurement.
{"formula": "YbBO3", "space_group": "R-3c", "property": "refractive index and optical absorption", "method": {"name": "r²SCAN by independent particles, moved to HSE06's gap, without excitons, local fields, phonons or spin–orbit coupling", "program": "dft", "known_error": "We have no test on compounds of ytterbium, and in our tests on 54 other crystals with direct gaps over 1.2 eV, it missed the refractive index measured below the gap by 3% on average."}, "notes": ["Spin–orbit coupling, which is left out, splits a partly filled f shell, and may change the gap and this spectrum markedly.", "The onsets share the error of HSE06's gap. We have no test on such magnets, and in our tests on 44 magnetic insulators of 3d metals HSE06 missed the measured gap by 0.7 eV on average.", "Coordinates of k are in the reciprocal axes of the conventional cell.", "The remaining notes are on the crystal's structure and ground state.", "The measured crystal that matches it was made under high pressure, and may be only metastable at normal pressure.", "A real form can lie above another if it is made at high pressure or temperature. DFT can also misrank two forms, as r²SCAN puts rutile above anatase, and hcp Co above bcc.", "r²SCAN binds trivalent Yb too weakly, by about 0.6 eV for each Yb atom beyond its usual error, and divalent YbCl₂ by 0.4, in our tests against measurement. It also puts Yb's filled 4f levels too high, which narrows the gap of a compound of divalent Yb or closes it.", "Beside the open 4f shell of trivalent Ce, Eu or Yb, the gap in r²SCAN usually opens at the 4f levels, and was 4 to 8 times too narrow in our tests on five oxides.", "r²SCAN can choose the wrong magnetic order, or give one to a crystal that really has none."], "caution": "Some of these results are doubtful; see the notes after them.", "structure": {"cell": {"a": 4.924, "c": 16.302}, "sites": [["Yb", "6b", 0, 0, 0], ["B", "6a", 0, 0, 0.25], ["O", "18e", 0.2798, 0, 0.25]], "relaxed_in": "r²SCAN", "starting_structure": "a measured one from the Crystallography Open Database"}, "values": {"refractive_index_at_long_wavelengths": 1.73, "electronic_permittivity": 2.99, "refractive_index_at_589_nm": 1.75, "refractive_index_at_589_nm_by_polarisation": {"across c": 1.77, "along c": 1.7}, "birefringence_at_long_wavelengths": 0.069, "birefringence_at_589_nm": 0.075, "abbe_number": 52, "onset_of_direct_absorption_at_1_per_μm_eV": 4.63, "onset_above_band_gap_eV": 0.09, "onset_of_direct_absorption_at_10_per_μm_eV": 4.74, "direct_absorption_at_589_nm_per_μm": 0, "efficiency_of_an_ideal_solar_cell_0.5_μm_thick_by_direct_absorption_percent": 0.0}, "measured": ["Measured on YbBO3 (phase not stated): refractive index 1.822 (at 589 nm, greatest principal value).", "Measured on YbBO3 (phase not stated): refractive index 1.812 (at 589 nm, middle principal value)."], "ground_state": {"method": "r²SCAN", "program": "dft", "energy_above_hull_meV_per_atom": 35, "magnetic_order": "ferromagnetic", "kind_of_order_is_decided_in_this_method": false}, "notes_on_the_results": {"notes": ["The shift to HSE06's gap, of 3.87 eV, is probably set by d or f levels. It would then be false for the other transitions, and this spectrum far from the real one.", "Every transition is moved up by 3.87 eV, which makes the least direct gap 4.59 eV, as in HSE06. The band gap in HSE06 is 4.53 eV, and without a phonon or the flip of a spin nothing is absorbed between the two.", "The transition across r²SCAN's least direct gap, at the zone-boundary point k = (0, 0.5, 1), is forbidden or nearly so: its Kane energy 2|p|²/m is under 0.01 eV. No transition at that point up to 3.0 eV higher has a mean Kane energy of 1 eV.", "Some polarisation reaches 1 per μm at 4.60 eV, and at 4.70 eV all of them do, a spread of 0.10 eV. By axis, it is first reached at 4.65 eV across c and 4.61 eV along c.", "Up to 12 eV, the mean ε₂, smoothed, has peaks of 1.6 at 4.9 eV, 1.0 at 5.6 eV, 0.41 at 7.0 eV and 0.41 at 7.5 eV.", "The shift exceeds the gap that it corrects, so the strength of the absorption near the edge is uncertain. Where that absorption is strong, the index is uncertain too, even at long wavelengths. In a magnet one shift for all transitions is crude, and those within an ion's own shell, which colour many such crystals, are missing. Its magnetic order, with its orbitals, has less symmetry than the given structure, and so adds to any difference between polarisations. Domains, or warmth, would average that part out. r²SCAN misplaces the f levels of Yb, so the transitions from or to them are unreliable.", "The order of its spins splits polarisations that the given structure makes alike, so the spread of the onsets is unsure, and the birefringence may owe something to that order.", "The remaining notes are on the crystal's structure and ground state.", "The crystal lies 35 meV per atom above another structure of this formula, one built by analogy with a form of ErBO₃, in space group C2/c.", "The magnetic order is undecided, since the lowest states are too close to rank with confidence.", "A distortion to a lower symmetry strains the crystal by up to 0.8% and shifts atoms by up to 0.02 Å, which is averaged out in the structure that is given."]}, "run_times": {"this_property": ["HSE06 single point with band energies (10 atoms, 60 k-points, bands at 7 k-points, spin-polarised): 8.5 min on 16 vCPUs (AMD EPYC).", "r²SCAN single point with independent-particle optics, 2 runs (10 atoms, 320 k-points, spin-polarised): 2.2 min (1 k-point for the optics, 24 empty bands) and 3.6 min (37 empty bands) on 16 vCPUs (AMD EPYC).", "Together these used 3.8 vCPU-hours."]}}